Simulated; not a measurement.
{"material": "amorphous SiO₂/largely crystalline HfO₂ with an oxide layer of 75% Sr and 25% Nb", "family": "dipole layers between amorphous silica and largely crystalline hafnia", "design": {"dopant": "Nb", "codopant": "Sr", "share": 75}, "added_cations_1e14_per_cm2": {"Nb": 1.81, "Sr": 5.44}, "method": "Learned potentials made this structure. NEP89 quenched the two films, and PET-MAD relaxed them, and then, with every mass set to 25 u, melted the middle of the stack at 5000 K, held it at 3200 K for 4.5 ps, cooled it to 1400 K in 9 ps and then to 100 K, and relaxed it. r²SCAN at 500 eV (PAW, Γ point, dipole correction) then relaxed it for up to 12 steps, towards 0.12 eV/Å. Atoms tagged 0 stayed where the potentials put them, and those tagged 2 moved as one body. The undoped stacks' and crystalline oxides' values were calculated beforehand in the DFT code, with the same PAW files. A threshold shift is the vacuum step of a blank, which is the same stack with a layer of HfO₂, less this stack's.", "check_against_measurements": "This method missed its check: for six elements, differences between mean shifts were 0.32 V off, where 0.25 was allowed and predicting no change gives 0.44. That supports a large change's direction, and not its size. The other quantities are unchecked. No measured shift was compared for Nb. Measured with Sr alone, in other stacks: the most negative of five caps of unknown dose (Kirsch et al., Applied Physics Letters, 2008), whose shifts were 0.25 to 0.6 V in size (Sivasubramani et al., VLSI Symposium 2007).", "limits": "There is no silicon channel, gate metal or fixed charge, and the layer was put at the interface by hand. The potentials have no explicit long-range electrostatics. PET-MAD's energies favour large dipoles more than r²SCAN's do, so it probably exaggerates differences between layers. The slab's free faces can set its gap. The melt's height is fixed by an assumed volume for each oxide, which the added thickness mostly repeats.", "note": "This is one small glass. Its step scatters from glass to glass by 0.6 to 1.2 V, depending on the layer, so only the mean of many is a prediction. A state's shares are as the DFT code divides it among the atoms, and another division would give other shares.", "zero_of_the_shifts": "The blank only adds HfO₂ to HfO₂, which should shift nothing, yet its vacuum step lies 0.26 ± 0.05 V from that of the stack with no layer, for an unknown cause. So the zero of these shifts is unsure by about that much, and those from the blank were mostly more negative than the measured ones.", "threshold_shift_of_all_cells_V": {"mean": -0.974, "standard_error": 0.083, "cells": 128, "mean_from_the_stack_with_no_layer": -0.709}, "r2SCAN": {"vacuum_step_hafnia_less_silica_eV": -1.769, "slab_gap_eV": 3.958, "highest_filled_state_shares": {"O": 0.94, "Si": 0.04, "Hf": 0.0, "Nb": 0.02, "Sr": 0.01}, "lowest_empty_state_shares": {"O": 0.34, "Si": 0.01, "Hf": 0.04, "Nb": 0.59, "Sr": 0.02}, "threshold_shift_V": -0.159, "largest_force_left_eV_per_angstrom": 0.267, "dopants": {"Nb": {"effective_coordination_number": 4.35, "oxygen_bond_angstrom": 1.917, "share_of_its_oxygens_on_Si": 0.4, "share_of_its_oxygens_on_Hf": 0.5}, "Sr": {"effective_coordination_number": 5.57, "oxygen_bond_angstrom": 2.571, "share_of_its_oxygens_on_Si": 0.56, "share_of_its_oxygens_on_Hf": 0.36}}, "Si_O_Si_bridges": 44, "oxygens_on_one_Si": 9, "O_O_bonds": 0}, "structure_from_the_learned_potentials": {"cell_angstrom": [10.5, 10.5, 29.0], "elements": "O O O O Si O O Si Si Si O O Si O O O O Si Si O O O O O Si Si O Si O O O O O Si Si Si O Si Si Si Si O O O O O O Si O O O O O O O O O O Si Si Si O O Si O O Si O O O Si O O O O O Hf O O Hf O O O O Hf O O O O O O O Hf O Hf O Hf O O Hf O O Hf Hf Hf Hf O Hf Hf O O Hf O O Hf O O O O O O Hf Hf O Hf O O O O O Hf Hf Hf O O Hf O Hf O O Hf O O O Nb O O O Sr O Sr Sr O O O Sr O Sr Sr Nb O O O", "tags": "1011010000011000100100010110010101111111100011011001010111101110100100012111122221221221111122111222111211122112121221212111211212122222122112221111111111111111111", "positions_angstrom": [[1.823, 5.76, 10.612], [8.428, 9.501, 7.434], [1.367, 2.76, 9.452], [0.808, 5.035, 14.198], [6.46, 1.243, 5.958], [7.964, 6.51, 11.395], [7.334, 5.438, 5.675], [0.918, 10.482, 6.472], [5.293, 10.36, 8.203], [8.407, 6.592, 6.133], [3.147, 2.494, 6.041], [9.566, 4.729, 12.338], [7.798, 8.164, 11.341], [2.041, 4.934, 6.011], [6.105, 4.55, 7.925], [6.341, 0.931, 7.55], [5.025, 0.065, 9.778], [0.314, 2.493, 8.285], [7.405, 8.448, 8.13], [1.865, 9.597, 10.243], [0.814, 1.424, 7.195], [8.409, 8.034, 5.303], [5.873, 8.886, 7.741], [4.466, 5.311, 10.02], [0.693, 5.272, 6.879], [4.326, 0.719, 11.093], [5.444, 1.597, 11.895], [3.574, 0.929, 6.086], [9.287, 2.164, 8.678], [5.523, 2.922, 9.882], [3.861, 0.274, 7.562], [3.746, 10.012, 12.003], [2.281, 0.068, 5.574], [0.593, 9.258, 9.28], [3.42, 5.949, 11.104], [0.306, 3.972, 13.137], [4.608, 8.424, 14.099], [0.642, 6.247, 9.63], [9.259, 1.193, 10.029], [8.678, 5.109, 10.998], [2.652, 8.87, 11.54], [7.872, 6.982, 7.625], [10.147, 10.115, 5.524], [5.003, 0.852, 5.288], [9.026, 8.753, 12.202], [0.135, 7.785, 9.759], [0.218, 3.897, 7.544], [6.707, 2.593, 11.105], [2.955, 1.639, 11.024], [9.927, 5.966, 6.108], [1.153, 6.205, 8.107], [6.455, 8.614, 12.181], [7.592, 0.254, 5.298], [1.622, 8.559, 12.734], [3.555, 4.084, 8.052], [7.814, 1.36, 10.717], [3.661, 5.393, 12.58], [7.645, 3.946, 10.639], [1.485, 2.286, 10.971], [6.264, 4.364, 6.293], [6.23, 8.439, 13.786], [9.823, 10.24, 9.596], [9.809, 5.335, 9.856], [4.898, 4.13, 8.965], [0.007, 1.508, 11.167], [6.743, 2.852, 5.843], [3.355, 4.049, 6.426], [1.474, 3.382, 12.15], [0.94, 9.397, 7.676], [4.732, 4.597, 5.738], [8.635, 9.6, 5.825], [7.55, 8.528, 9.758], [4.553, 9.498, 21.897], [5.966, 7.906, 19.607], [10.224, 7.288, 16.134], [3.073, 2.443, 18.009], [7.184, 2.361, 19.544], [7.322, 0.751, 23.656], [2.024, 9.496, 21.69], [0.782, 2.498, 23.279], [7.322, 7.754, 23.668], [8.015, 4.239, 19.898], [7.321, 4.247, 23.663], [4.878, 4.252, 23.705], [7.226, 0.428, 16.23], [4.878, 7.746, 23.708], [4.557, 2.5, 21.892], [8.481, 9.622, 17.773], [8.499, 0.703, 20.048], [8.167, 1.885, 17.813], [4.486, 4.354, 16.022], [3.486, 9.407, 18.133], [6.027, 2.499, 23.285], [9.8, 9.497, 21.9], [4.166, 4.172, 17.92], [3.187, 4.206, 20.026], [4.479, 0.875, 18.367], [4.88, 0.75, 23.708], [7.273, 6.007, 21.707], [6.025, 9.498, 23.288], [8.859, 0.92, 15.117], [0.625, 4.33, 19.429], [9.861, 0.711, 18.426], [0.776, 5.999, 23.281], [1.711, 2.53, 19.519], [1.885, 9.49, 19.511], [3.178, 0.709, 19.971], [3.439, 7.748, 22.176], [6.021, 5.999, 23.288], [8.348, 6.297, 17.89], [8.467, 7.876, 20.007], [8.686, 7.75, 22.19], [4.343, 0.676, 16.142], [7.271, 9.5, 21.703], [7.291, 6.176, 19.562], [4.556, 6.0, 21.888], [10.134, 4.252, 23.71], [7.159, 2.946, 12.807], [2.075, 7.752, 23.654], [3.1, 7.735, 20.086], [9.802, 6.002, 21.895], [1.791, 5.879, 19.671], [7.124, 9.582, 19.504], [0.694, 0.721, 19.955], [3.442, 4.25, 22.173], [6.05, 10.113, 17.746], [4.877, 7.685, 16.597], [2.028, 2.501, 21.69], [2.42, 8.995, 15.541], [2.075, 4.245, 23.648], [4.374, 7.454, 18.485], [3.444, 0.749, 22.174], [8.69, 4.25, 22.188], [10.135, 0.75, 23.708], [9.804, 2.502, 21.896], [0.78, 9.496, 23.28], [2.982, 5.952, 18.031], [8.692, 0.75, 22.185], [2.075, 0.746, 23.644], [5.587, 2.751, 18.402], [9.748, 7.929, 17.836], [2.026, 6.005, 21.695], [10.133, 7.747, 23.712], [7.277, 2.504, 21.701], [4.115, 9.307, 15.797], [6.619, 9.695, 14.809], [0.431, 2.251, 17.904], [0.678, 7.489, 19.235], [10.418, 10.346, 13.236], [5.916, 0.726, 19.921], [9.732, 4.23, 17.345], [4.607, 2.772, 14.145], [10.107, 2.618, 13.745], [8.383, 4.264, 15.254], [7.051, 7.162, 14.293], [9.407, 6.77, 13.892], [5.596, 5.632, 18.514], [6.502, 5.775, 16.05], [2.598, 6.706, 14.277], [8.204, 2.674, 14.352], [3.521, 7.594, 11.041], [0.559, 9.643, 17.957], [6.622, 2.131, 15.382]]}, "structure_after_r2SCAN": {"cell_angstrom": [10.5, 10.5, 29.0], "elements": "O O O O Si O O Si Si Si O O Si O O O O Si Si O O O O O Si Si O Si O O O O O Si Si Si O Si Si Si Si O O O O O O Si O O O O O O O O O O Si Si Si O O Si O O Si O O O Si O O O O O Hf O O Hf O O O O Hf O O O O O O O Hf O Hf O Hf O O Hf O O Hf Hf Hf Hf O Hf Hf O O Hf O O Hf O O O O O O Hf Hf O Hf O O O O O Hf Hf Hf O O Hf O Hf O O Hf O O O Nb O O O Sr O Sr Sr O O O Sr O Sr Sr Nb O O O", "tags": "1011010000011000100100010110010101111111100011011001010111101110100100012111122221221221111122111222111211122112121221212111211212122222122112221111111111111111111", "positions_angstrom": [[1.756, 5.666, 10.589], [8.428, 9.501, 7.434], [1.339, 2.726, 9.499], [0.509, 4.864, 14.264], [6.46, 1.243, 5.958], [7.879, 6.425, 11.34], [7.334, 5.438, 5.675], [0.918, 10.482, 6.472], [5.293, 10.36, 8.203], [8.407, 6.592, 6.133], [3.147, 2.494, 6.041], [9.5, 4.617, 12.183], [7.673, 8.091, 11.294], [2.041, 4.934, 6.011], [6.105, 4.55, 7.925], [6.341, 0.931, 7.55], [4.977, 0.012, 9.771], [0.314, 2.493, 8.285], [7.405, 8.448, 8.13], [1.861, 9.614, 10.196], [0.814, 1.424, 7.195], [8.409, 8.034, 5.303], [5.873, 8.886, 7.741], [4.464, 5.268, 10.054], [0.693, 5.272, 6.879], [4.281, 0.645, 11.091], [5.422, 1.53, 11.821], [3.574, 0.929, 6.086], [9.287, 2.164, 8.678], [5.444, 2.858, 9.813], [3.861, 0.274, 7.562], [3.657, 9.945, 11.976], [2.281, 0.068, 5.574], [0.578, 9.251, 9.263], [3.34, 5.913, 11.052], [0.075, 3.818, 13.137], [4.214, 8.129, 13.762], [0.607, 6.241, 9.608], [9.237, 1.163, 10.0], [8.608, 5.042, 10.846], [2.575, 8.795, 11.481], [7.872, 6.982, 7.625], [10.147, 10.115, 5.524], [5.003, 0.852, 5.288], [8.831, 8.689, 12.233], [0.138, 7.782, 9.768], [0.218, 3.897, 7.544], [6.662, 2.555, 10.949], [2.931, 1.65, 11.138], [9.927, 5.966, 6.108], [1.153, 6.205, 8.107], [6.238, 8.481, 11.991], [7.592, 0.254, 5.298], [1.464, 8.39, 12.552], [3.555, 4.084, 8.052], [7.772, 1.313, 10.65], [3.531, 5.309, 12.528], [7.628, 3.884, 10.369], [1.424, 2.224, 11.011], [6.264, 4.364, 6.293], [5.821, 8.371, 13.554], [9.799, 10.212, 9.582], [9.754, 5.36, 9.756], [4.898, 4.13, 8.965], [-0.05, 1.459, 11.177], [6.743, 2.852, 5.843], [3.355, 4.049, 6.426], [1.373, 3.242, 12.291], [0.94, 9.397, 7.676], [4.732, 4.597, 5.738], [8.635, 9.6, 5.825], [7.558, 8.516, 9.737], [3.854, 9.51, 21.464], [5.329, 7.884, 19.197], [9.864, 7.14, 15.957], [2.382, 2.459, 17.572], [6.508, 2.386, 19.132], [6.623, 0.764, 23.224], [1.326, 9.508, 21.258], [0.083, 2.51, 22.846], [6.623, 7.766, 23.235], [7.324, 4.24, 19.54], [6.623, 4.259, 23.23], [4.18, 4.264, 23.272], [6.38, 0.643, 15.875], [4.18, 7.758, 23.275], [3.859, 2.512, 21.459], [7.814, 9.575, 17.41], [7.837, 0.733, 19.62], [7.368, 1.785, 17.404], [3.785, 4.476, 15.613], [2.805, 9.447, 17.702], [5.328, 2.511, 22.853], [9.102, 9.51, 21.467], [3.496, 4.194, 17.506], [2.52, 4.244, 19.591], [3.818, 0.875, 17.986], [4.181, 0.763, 23.275], [6.574, 6.019, 21.275], [5.327, 9.51, 22.856], [8.158, 0.894, 14.892], [-0.005, 4.389, 18.936], [9.163, 0.728, 17.94], [0.078, 6.011, 22.849], [1.004, 2.545, 19.063], [1.2, 9.519, 19.059], [2.483, 0.744, 19.558], [2.74, 7.761, 21.744], [5.323, 6.012, 22.856], [7.753, 6.27, 17.476], [7.82, 7.863, 19.579], [7.987, 7.762, 21.757], [4.068, 0.796, 15.801], [6.573, 9.512, 21.271], [6.654, 6.151, 19.119], [3.857, 6.013, 21.456], [9.436, 4.264, 23.277], [6.995, 3.134, 12.52], [1.376, 7.764, 23.222], [2.45, 7.752, 19.653], [9.103, 6.014, 21.463], [1.144, 5.921, 19.256], [6.477, 9.568, 19.069], [0.001, 0.739, 19.471], [2.743, 4.262, 21.741], [5.339, 9.977, 17.348], [4.119, 7.643, 16.167], [1.33, 2.513, 21.258], [2.091, 9.47, 14.91], [1.377, 4.258, 23.215], [3.734, 7.49, 18.077], [2.745, 0.761, 21.741], [7.991, 4.263, 21.756], [9.436, 0.762, 23.275], [9.106, 2.514, 21.463], [0.082, 9.508, 22.848], [2.304, 5.986, 17.59], [7.994, 0.762, 21.753], [1.376, 0.759, 23.212], [4.905, 2.785, 18.004], [9.095, 7.923, 17.522], [1.327, 6.017, 21.262], [9.434, 7.759, 23.279], [6.579, 2.517, 21.269], [3.784, 9.388, 15.34], [5.819, 9.78, 14.466], [-0.305, 2.306, 17.452], [0.022, 7.575, 18.919], [10.368, 10.175, 13.315], [5.25, 0.728, 19.472], [9.794, 4.552, 16.525], [4.034, 3.108, 13.513], [9.797, 2.517, 13.73], [8.014, 4.341, 14.95], [6.781, 7.293, 14.264], [9.055, 6.654, 13.722], [4.942, 5.639, 18.084], [6.005, 5.635, 15.702], [2.371, 6.55, 14.303], [7.801, 2.693, 14.137], [3.45, 7.539, 10.932], [-0.109, 9.662, 17.487], [6.058, 2.408, 14.954]]}, "run_times": ["melt and quench of 2 cells with the learned potential PET-MAD, 64 runs (163 atoms): 3,030 to 8,620 s each on 4 vCPUs (AMD EPYC, Intel Xeon).", "r²SCAN relaxation, 128 runs (163 atoms): 146 to 1,236 s each on 16 vCPUs (AMD EPYC, Intel Xeon).", "HSE06 single point, 4 runs (163 atoms): 432 to 804 s each on 16 vCPUs (AMD EPYC)."]}